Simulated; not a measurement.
{"formula": "YMg14Zr", "space_group": "Pm", "property": "Bader charges", "method": {"name": "r²SCAN, with Bader's analysis of the density", "program": "our DFT code", "known_error": "In our tests on over 100 crystals, our DFT code's and VASP's mean charges of an element differed by 0.01 e in the median, and by about 0.3 e at most, in perchlorates, where our DFT code's match a calculation with all the electrons."}, "notes": ["Sites are numbered by element in the order of the structure's list, and are given only where an element's atoms differ by 0.05 e or more.", "A Bader charge is not an oxidation state: in a salt it's usually smaller, and in an alloy it also counts how the atoms share the space.", "Our own script averages the atoms' charges, and gives any maximum of the density on a bond between two like atoms of a non-metal or metalloid to those atoms.", "Electrons between the atoms, as in an electride, count as an atom's unless the density has a maximum there.", "The remaining notes are on the crystal's structure and ground state.", "r²SCAN can give a metal moments that are too large, or that the real one lacks, and can choose the wrong order."], "values": {"mean_charges_e": {"Y": 0.95, "Mg": 0.26, "Zr": -4.59}, "charges_of_unlike_sites_e": {"Mg1": 0.69, "Mg2": 0.96, "Mg3": -1.44, "Mg4": -1.49, "Mg5": 0.19, "Mg6": -0.12, "Mg7": 0.77, "Mg8": 0.76, "Mg9": 0.56, "Mg10": 0.34}, "mean_basin_volumes_Å3": {"Y": 21.7, "Mg": 20.1, "Zr": 70.3}}, "structure": {"cell": {"a": 6.201, "b": 9.87, "c": 6.275, "beta": 103.71}, "sites": [["Y", "1a", 0, 0, 0], ["Mg", "1a", 0.469, 0, 0.8469], ["Mg", "1a", 0.4817, 0, 0.3661], ["Mg", "1b", 0.453, 0.5, 0.1134], ["Mg", "1b", 0.4588, 0.5, 0.6123], ["Mg", "1b", 0.9253, 0.5, 0.9779], ["Mg", "1b", 0.9269, 0.5, 0.4777], ["Mg", "2c", 0.2201, 0.2653, 0.3106], ["Mg", "2c", 0.225, 0.2663, 0.8031], ["Mg", "2c", 0.704, 0.2356, 0.1747], ["Mg", "2c", 0.7125, 0.2374, 0.6696], ["Zr", "1a", 0.9988, 0, 0.4997]], "relaxed_in": "r²SCAN", "starting_structure": "a calculated one from the Alexandria database"}, "ground_state": {"method": "r²SCAN", "program": "our DFT code", "energy_above_hull_meV_per_atom": 34, "magnetic_order": "antiferromagnetic"}, "notes_on_the_results": {"notes": ["The remaining notes are on the crystal's structure and ground state.", "The crystal's relaxation began in space group Amm2 with 16 atoms in the primitive cell, and didn't keep that symmetry."]}, "run_times": {"this_property": ["Our DFT code, r²SCAN single point with Bader charges (32 atoms, 128 k-points, spin-polarised): 5.5 min on 16 vCPUs (Intel Xeon)."]}}